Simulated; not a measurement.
{"formula": "Mo2Zn9Al3", "space_group": "P-3m1", "property": "Bader charges", "method": {"name": "r²SCAN, with Bader's analysis of the density", "program": "our DFT code", "known_error": "In our tests on over 100 crystals, our DFT code's and VASP's mean charges of an element differed by 0.01 e in the median, and by about 0.3 e at most, in perchlorates, where our DFT code's match a calculation with all the electrons."}, "notes": ["Sites are numbered by element in the order of the structure's list, and are given only where an element's atoms differ by 0.05 e or more.", "A Bader charge is not an oxidation state: in a salt it's usually smaller, and in an alloy it also counts how the atoms share the space.", "Our own script averages the atoms' charges, and gives any maximum of the density on a bond between two like atoms of a non-metal or metalloid to those atoms.", "Electrons between the atoms, as in an electride, count as an atom's unless the density has a maximum there."], "structure": {"cell": {"a": 5.428, "c": 8.695}, "sites": [["Mo", "2d", "1/3", "2/3", 0.2591], ["Zn", "3e", 0.5, 0, 0], ["Zn", "6i", 0.1606, 0.8394, 0.7569], ["Al", "3f", 0.5, 0, 0.5]], "relaxed_in": "r²SCAN", "starting_structure": "a calculated one, made by putting other elements into a structure from the Materials Project or the Crystallography Open Database and relaxing it with the learned potential PET-OMat"}, "values": {"mean_charges_e": {"Mo": -1.15, "Zn": -0.08, "Al": 1.02}, "charges_of_unlike_sites_e": {"Zn1": -0.03, "Zn2": -0.11}, "mean_basin_volumes_Å3": {"Mo": 22.2, "Zn": 15.7, "Al": 11.9}}, "ground_state": {"method": "r²SCAN", "program": "our DFT code", "energy_above_hull_meV_per_atom": 31, "magnetic_order": "none"}, "run_times": {"this_property": ["Our DFT code, r²SCAN single point with Bader charges (14 atoms, 450 k-points): 65 s on 4 vCPUs (AMD EPYC)."]}}